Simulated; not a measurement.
{"material": "amorphous Al₇₈Hf₂₂ oxide", "nominal_atomic_percent": {"Al": 29.89, "Hf": 8.43, "O": 61.69}, "how_its_cells_were_made": "The learned potential PET-MAD-S 1.6 cooled 6 melts of about 100 atoms (starting temperature 3700 to 4200 K) at 81 to 93 K/ps, with its pressure corrected to DFT's, to 45% of their starting temperature, and then to 300 K in a few ps. VASP, in r²SCAN+rVV10 without spin, then relaxed each glass's atoms and volume at 0 K. Springs kept the hot anions from pairing. So fast a quench leaves more disorder than a real glass has, and the composition may really crystallise or unmix.", "cell": "Number 4 of 6. One cell's values scatter about the glass's.", "atoms_in_the_cell": {"Al": 30, "Hf": 9, "O": 63}, "structure": {"method": "A learned potential's quench, last relaxed in r²SCAN+rVV10 by our DFT code.", "cubic_cell_side_angstrom": 10.393, "positions_angstrom": {"Al": [[6.86, 5.48, 5.84], [3.29, 8.88, 1.66], [10.23, 7.99, 4.21], [7.3, 7.99, 4.3], [0.53, 2.02, 7.68], [9.64, 3.27, 10.32], [2.54, 3.5, 9.77], [8.93, 8.67, 7.07], [1.56, 4.27, 6.78], [3.7, 5.29, 1.89], [2.39, 6.69, 9.69], [6.72, 7.01, 1.35], [4.73, 5.34, 8.48], [4.16, 0.97, 8.95], [1.14, 0.4, 4.86], [1.52, 7.01, 6.67], [4.88, 8.34, 9.86], [1.61, 1.25, 0.74], [10.06, 3.13, 4.8], [7.11, 7.2, 8.5], [5.85, 2.77, 7.02], [3.53, 1.69, 5.85], [4.39, 9.65, 4.56], [5.29, 7.99, 6.54], [1.0, 3.86, 2.15], [9.72, 0.6, 2.92], [0.34, 7.18, 1.42], [2.56, 7.24, 3.65], [7.68, 4.29, 8.66], [10.02, 6.18, 8.78]], "Hf": [[2.23, 9.6, 7.73], [6.6, 10.29, 1.83], [6.52, 2.36, 4.0], [3.93, 1.84, 2.23], [9.75, 9.91, 10.04], [6.26, 3.99, 0.97], [4.1, 4.63, 5.22], [7.69, 1.32, 8.86], [8.68, 4.96, 3.05]], "O": [[5.91, 8.77, 4.98], [7.61, 6.21, 4.44], [2.38, 7.58, 8.18], [1.34, 7.36, 4.89], [3.28, 1.88, 10.18], [5.29, 6.3, 5.86], [8.81, 8.37, 5.23], [7.82, 5.65, 1.3], [6.61, 7.76, 10.14], [9.73, 1.92, 9.03], [7.13, 8.31, 2.55], [9.64, 3.77, 1.64], [7.76, 3.0, 10.17], [4.21, 3.73, 1.2], [1.77, 3.22, 8.21], [0.3, 4.4, 3.78], [8.39, 3.29, 4.47], [1.05, 3.03, 0.22], [9.29, 4.69, 9.27], [4.62, 3.98, 7.39], [4.48, 3.02, 3.79], [2.67, 5.62, 6.32], [4.07, 9.63, 8.96], [5.02, 9.37, 1.01], [8.92, 7.52, 8.54], [3.24, 1.06, 7.47], [0.48, 5.72, 7.34], [7.55, 2.93, 7.53], [0.24, 9.66, 3.78], [0.93, 0.63, 6.61], [0.46, 8.54, 7.0], [2.73, 0.14, 1.61], [2.66, 3.21, 5.66], [6.81, 3.99, 2.86], [7.79, 0.19, 0.17], [0.08, 3.23, 6.46], [10.3, 0.76, 1.25], [1.77, 7.85, 2.17], [5.29, 5.99, 1.51], [5.23, 0.46, 3.38], [2.02, 2.41, 2.32], [5.96, 1.91, 1.55], [0.16, 1.63, 4.09], [0.7, 6.56, 10.14], [2.92, 0.5, 4.68], [5.08, 7.1, 8.33], [3.45, 7.63, 0.31], [9.71, 8.46, 0.82], [7.45, 5.65, 7.48], [3.74, 8.92, 6.23], [8.78, 10.16, 8.08], [1.28, 10.38, 9.46], [3.22, 5.14, 9.42], [3.75, 8.51, 3.37], [3.49, 5.74, 3.61], [9.8, 6.81, 2.93], [7.97, 0.75, 3.18], [6.97, 8.37, 7.21], [5.72, 1.6, 8.55], [1.97, 5.22, 1.56], [6.16, 3.91, 5.48], [5.34, 1.59, 5.8], [6.13, 4.83, 9.45]]}}, "density": {"method": "The volume that VASP's r²SCAN+rVV10 gave after the learned potential's quench.", "known_error": "It was 4% from the measured density (root mean square) in 45 oxide glasses and dense films.", "g_per_cm3": 5.06}, "thermal_conductivity": {"method": "Calculated by the harmonic theory of Allen and Feldman, in r²SCAN+rVV10 without spin, by our plane-wave PAW DFT code. That relaxed the cell's atoms again at its volume, to 0.003 eV/Å, and found its force constants by perturbation theory, at 500 eV and Γ. They were interpolated to 4×4×4 wavevectors, with the long-ranged forces of the Born charges. A mode's diffusivity sums its couplings to the others by the heat flux, and we gave that sum's delta function a Gaussian's standard deviation of 1.4 meV, which is four spacings of the lower half of the modes. The modes have Bose–Einstein statistics, and the structure is frozen at every temperature. Anharmonicity, the long free paths of sound waves, any electrons' heat and a film's interfaces are left out.", "known_error": "It usually reads low, and it failed its check on films. For about 55 bulk oxide glasses at room temperature, it gave a median 0.8 of the measured value, and 0.65 to 1.1 for eight in ten. About a quarter of those were measured as diffusivities, which we multiplied by our own heat capacities. For 19 oxide and nitride films the median was 0.8 too, but that range was 0.5 to 1.6, and it predicted the changes between one laboratory's films no better than assuming none. In–Zn and In–Ga–Zn oxides read 0.45 to 0.75, and no oxide of Hf or Zr could be checked. Other temperatures are nearly unchecked, and the cold values can be much lower still, as Si₃N₄'s was at 100 K.", "at_300_k_w_per_m_k": 1.17, "along_x_y_and_z_at_300_k_w_per_m_k": [1.18, 1.14, 1.19], "by_temperature_w_per_m_k": {"100 K": 0.441, "150 K": 0.699, "200 K": 0.902, "250 K": 1.06, "300 K": 1.17, "400 K": 1.32, "500 K": 1.4, "600 K": 1.45}}, "dielectric_response": {"method": "Perturbation theory in r²SCAN+rVV10 by our DFT code, on a shifted 2×2×2 mesh, with the ions' part from the harmonic modes at Γ. One soft mode can dominate that part in a cell.", "known_error": "These weren't themselves checked against measurements. In 356 oxide cells both constants were a median 2% above those of a method in VASP, whose static constant erred by about 25% against measured oxides. That one was 1.6 to 1.8 times too high for five of nine films with much La or Zr, and only 0.4 to 0.6 of the four highest measured constants, those of Nb₂O₅, SrTa₂O₆, LaLuO₃ and a bismuth borate.", "electronic_dielectric_constant": 3.26, "static_dielectric_constant": 11.1, "mean_born_charges_e": {"Al": 2.86, "Hf": 4.57, "O": -2.01}}, "run_times": ["r²SCAN+rVV10 relaxation, perturbation theory with a field and Allen–Feldman sums in our DFT code (102 atoms): 452 s on 16 vCPUs (AMD EPYC)."]}